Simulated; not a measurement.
{"step": "MoO(OH)Br2* → MoOBr2* + OH*", "face": "tetragonal MoSi₂(112)", "about": "Part of a network of reactions for the thermal atomic layer deposition of MoSi2 on itself. The slab was cut from the crystal at rev-vdW-DF2's lattice (a = 3.215, c = 7.867 Å), and is 8.3 Å thick, with its lowest 57% of atoms held and Si outermost. In rev-vdW-DF2 it had the lowest surface energy of 19 endings of 9 low-index faces that aren't polar, each in its smallest cell, at chemical potentials midway between those of the film's equilibria with its two neighbouring solids. In rev-vdW-DF2's tests of this slab with Cl, CO and an adatom, a finer k-mesh than the energies' moved an energy of adsorption by up to 0.02 eV (1.8%), a wider cell (where the site was the same) by 0.03 eV (2.3%), and more held layers by 0.09 eV (7.4%), where the percentages are of those energies' mean size. Its outer atoms shift off their symmetric places, in patterns that lie within 0.02 eV a cell of one another. The film is taken to be this form of the crystal, though it may grow in another, or be amorphous.", "method": "Plane-wave PAW DFT in our DFT code. rev-vdW-DF2 made the structures and vibrations, from starts that learned potentials proposed, and r²SCAN+rVV10, optB88-vdW and RPBE are single points on those structures. optB88-vdW is close kin to rev-vdW-DF2, so their agreement shows little, and RPBE has no dispersion, so it binds large fragments too weakly. A star marks what is adsorbed. Each fragment is alone in its cell on a clean face, where a film that grows is crowded and rough. Energies are electronic, with no zero-point energy unless they say so. The slab is Mo24Si60, with its lowest 48 atoms held, in a cell of 1.24 nm² by 25 Å, with a dipole correction. Its k-mesh is 2×2 shifted for structures and 3×3 for energies, which are extrapolated from a Gaussian smearing of 0.2 eV. Each energy had a search for lower electronic states. rev-vdW-DF2's also tested for a magnet, and the other methods have spin only where it found one. Wavenumbers are with the slab held still, so by the reduced mass the stretch of a bond to one of its atoms is too low, by up to about half where that atom is much the lighter. Reactants and products are each at their lowest found, and apart, from runs that aren't among those timed here. Atoms count as bonded within 1.22 times the sum of their covalent radii plus 0.1 Å, and hollows of different stacking aren't told apart.", "search": "The learned potential PET-MAD began 18 scans and 40 guesses with the bonds half made, and refined the lowest, which it also tried at 24 other places. Another learned potential climbed from 32 copies of the lowest tops. A second search began from a low pose of MoO(OH)Br2* that DFT had relaxed. DFT tried 4 of the lowest paths, and a lower one may exist. Moves between sites and conformers are taken to be faster than the step. One calculator jumped between all these structures, which is the likely cause of any warning on its trajectory's energy.", "known_errors": ["Against 15 barriers of small molecules on Ru, Rh, Ir and NiAl, derived from measurements (three are those of functionals that match molecular beams, one of them RPBE), the mean absolute error was 0.41 eV (46% of the mean size) in rev-vdW-DF2, 0.50 (55%) in r²SCAN+rVV10, 0.35 (39%) in optB88-vdW and 0.16 (18%) in RPBE. On average rev-vdW-DF2 put the 7 from the gas 0.56 eV (77%) too low, the 5 splittings on the surface 0.29 eV (31%) too low and the 3 recombinations 0.28 eV (22%) too high. In rev-vdW-DF2, 29 differences between them of over 0.2 eV (0.87 on average) were 58% off, and 86% had the right sign. So rev-vdW-DF2 missed our pass mark (0.2 eV and 25%, with differences under 50% off and 85% right in sign). RPBE met it. Trends between faces are barely tested. No measured case had a halogen, a precursor or a large ligand, or was on Mo or a silicide.", "In all 26 whole reactions that were checked against tabulated enthalpies (of metal halides, carbonyls and RuO₄), all four methods put the way from the gaseous precursor to the film too far uphill, by a mean 1.6 to 1.9 eV a molecule (47% to 57% of the mean size). Their spread doesn't show this error, and how it's shared among the steps is unknown.", "A random 162 steps were searched again on PET-MAD alone, about three times as hard and from another seed. In rev-vdW-DF2 its top was over 0.1 eV lower (about 14% of a typical barrier) in 24, and that much higher in 11. Only 10 of the lower ones were converged saddles that lead to the products, and those were at most 0.5 eV lower.", "As a test of the program alone, VASP made r²SCAN+rVV10 single points on the same structures for 1099 steps of smaller fragments without spin. Its barriers differed from our DFT code's by a mean 0.004 eV (0.6% of their mean size), and by at most 0.03."], "outcome": "The top is a saddle that was converged on DFT's forces, with a negative curvature along its mode. DFT relaxations from its two sides gave the structures before and after it. Those could stop at 0.05 eV/Å, so either may be a shelf and no true minimum.", "top_above_the_reactants_eV": {"rev-vdW-DF2": 0.18, "r²SCAN+rVV10": 0.17, "optB88-vdW": 0.16, "RPBE": 0.08, "range": "0.10 eV, 68% of their mean size (0.02 eV without RPBE)"}, "reaction_energy_eV": {"rev-vdW-DF2": -0.62, "r²SCAN+rVV10": -0.73, "optB88-vdW": -0.61, "RPBE": -0.86, "range": "0.25 eV, 35% of their mean size (0.12 eV without RPBE)", "signs": "agree"}, "rates": {"about": "By transition-state theory, at kT/h over the highest in free energy of the top and the two sides, with no tunnelling, diffusion or count of equivalent paths. Where two fragments meet, a constant is per site, and is to be multiplied by both coverages. The adsorbate's atoms vibrate harmonically on a rigid slab, with imaginary modes and those under 50 cm⁻¹ raised to that, which understates the entropy of what is loosely bound.", "°C": [200, 300, 400], "forward": {"rev-vdW-DF2_zero_point_change_to_the_top_eV": -0.02, "rev-vdW-DF2_prefactor_over_the_top_at_300_°C_per_s": "5.3e+12", "log10_rate_constant_per_s": {"rev-vdW-DF2": [11.0, 11.3, 11.5], "r²SCAN+rVV10": [11.0, 11.4, 11.6], "optB88-vdW": [11.2, 11.5, 11.7], "RPBE": [12.0, 12.2, 12.3], "range": [1.0, 0.9, 0.8], "range_without_RPBE": [0.2, 0.2, 0.2]}}, "backward": {"rev-vdW-DF2_zero_point_change_to_the_top_eV": 0.0, "rev-vdW-DF2_prefactor_over_the_top_at_300_°C_per_s": "1.2e+12", "log10_rate_constant_per_s": {"rev-vdW-DF2": [3.5, 5.0, 6.0], "r²SCAN+rVV10": [2.4, 4.1, 5.3], "optB88-vdW": [3.8, 5.3, 6.3], "RPBE": [2.1, 3.8, 5.0], "range": [1.7, 1.5, 1.3], "range_without_RPBE": [1.4, 1.2, 1.0]}}}, "in_rev-vdW-DF2": {"apart": {"MoO(OH)Br2*": "Mo to 2 Mo and 5 Si; Br to 1 Si; O to 1 Si; O to 1 Mo and 1 Si", "MoOBr2*": "Mo to 2 Mo and 4 Si; Br to 1 Si; O to 1 Mo and 1 Si", "OH*": "O to 1 Si"}, "along_the_path": {"before": {"eV_against_the_top_on_the_structures_mesh": -0.14, "parting_Mo1–O4_Å": 2.32, "bonded": "Mo to 2 Mo and 5 Si; Br to 1 Si; O to 1 Si; O to 1 Mo and 1 Si"}, "top": {"eV_against_the_top_on_the_structures_mesh": 0.0, "parting_Mo1–O4_Å": 2.92, "bonded": "Mo to 2 Mo and 5 Si; Br to 1 Si; O to 1 Si; O to 1 Mo and 1 Si"}, "after": {"eV_against_the_top_on_the_structures_mesh": -0.16, "parting_Mo1–O4_Å": 3.56, "bonded": "Mo to 2 Mo and 5 Si; Br to 1 Si; O to 1 Si; O to 1 Mo and 1 Si"}}, "at_the_top": {"bonds_to_the_slab_Å": {"Mo1–Si(s)": [2.54, 2.56, 2.6, 2.63, 2.7], "Mo1–Mo(s)": [3.06, 3.28], "Br3–Si(s)": [2.37], "O4–Si(s)": [1.68], "O6–Si(s)": [1.7], "O6–Mo(s)": [2.14]}, "own_bonds_Å": {"Mo1–Br2": 2.6, "Mo1–Br3": 2.77, "O4–H5": 0.99, "Mo1–O6": 2.08}, "bader_charge_e": -2.44, "bader_charges_e": {"Mo1": 0.77, "Br2": -0.53, "Br3": -0.53, "O4": -1.37, "H5": 0.58, "O6": -1.35}, "work_function_eV": {"clean": 4.58, "with_it": 5.11}, "d_band_centre_of_the_bonded_atoms_when_clean_eV": -0.28, "largest_move_of_a_slab_atom_Å": 0.87, "wavenumbers_cm-1": "107i 45 49 68 80 127 151 158 206 208 247 414 426 535 571 619 882 3408", "structure_Å": "Mo1 0.00 0.00 0.77; Br2 1.62 0.16 2.80; Br3 -2.06 0.72 2.47; O4 0.62 -2.65 1.83; H5 1.19 -2.10 2.41; O6 0.65 1.94 0.44; Si(s) 0.06 -0.15 -1.77; Mo(s) 2.46 -0.96 -1.17; Mo(s) -0.76 2.26 -1.14; Si(s) 1.99 1.37 -0.44; Si(s) -1.57 -1.70 -0.47; Si(s) 0.83 -2.39 0.18; Si(s) -2.39 0.65 0.13"}}, "notes_on_the_results": {"doubts": ["The top moves an atom of the slab by 0.87 Å, so it doesn't simply lie on the face as that was cut."]}, "run_times": ["a search for a fragment's poses with the learned potential PET-MAD (90 atoms): 359 s on 16 vCPUs (AMD EPYC).", "a search for a step's saddles with the learned potential PET-MAD, 2 runs (90 atoms): 1,000 to 2,065 s each on 16 vCPUs (AMD EPYC).", "rev-vdW-DF2 search for a saddle and its ends in our DFT code, with the learned potential PET-MAD choosing the steps, 3 runs (90 atoms): 755 to 1,359 s each on 16 vCPUs (AMD EPYC, Intel Xeon).", "rev-vdW-DF2 relaxation of a slab in our DFT code (84 atoms): 23 s on 16 vCPUs (AMD EPYC).", "rev-vdW-DF2 single point on a slab in our DFT code, with a search for lower electronic states, 3 runs (84 to 90 atoms): 16 to 1,391 s each on 16 vCPUs (AMD EPYC, Intel Xeon).", "r²SCAN+rVV10 single point on a slab in our DFT code, with a search for lower electronic states, 2 runs (84 to 90 atoms): 92 to 216 s each on 16 vCPUs (AMD EPYC, Intel Xeon).", "optB88-vdW single point on a slab in our DFT code, with a search for lower electronic states, 2 runs (84 to 90 atoms): 29 to 44 s each on 16 vCPUs (AMD EPYC).", "RPBE single point on a slab in our DFT code, with a search for lower electronic states, 2 runs (84 to 90 atoms): 41 to 104 s each on 16 vCPUs (AMD EPYC, Intel Xeon).", "searches for saddles and their ends with a learned potential, and not DFT (90 atoms): 9 s on one shared H100.", "rev-vdW-DF2 force constants of an adsorbate by finite differences in our DFT code (90 atoms): 601 s on 16 vCPUs (Intel Xeon)."]}